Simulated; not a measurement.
{"formula": "Pd5AuSe8", "space_group": "F-43m", "property": "orbital make-up of the electronic states", "method": {"name": "r²SCAN, with Löwdin's projections of the states", "program": "our DFT code", "known_error": "In our tests on 61 crystals, our DFT code and VASP agreed within 0.05 eV on a centre and 1 point on a share nine times in ten, but another choice of orbitals often changes a share by 10 to 60% of itself, and typically moves a centre by 0.1 eV, or by 0.3 for an early metal's d and 0.7 for a metal's p."}, "notes": ["Our DFT code projects the states on free atoms' orbitals, made orthogonal by Löwdin's method, and our own script averages over energy, so counts and shares are approximate.", "A shell's centre is the mean energy of the middle 80% of its filled states, over all its element's atoms, and its marks are the means around their 10% and 90% points. Its count includes its share of the bonds, so a formally empty shell has one too.", "Energies are from the Fermi level, and states are counted down to −12 eV, or −17 for Se 4p. A shell may have gaps between its marks, so its centre is a mean and needn't be a level. Weight in a distant band can pull a mark far out, and the centre too.", "Densities of states are of both spins, and are converged to about 5%, except beside narrow peaks and in dips. Those at the Fermi level are averaged over about 0.1 eV, so beside a steep edge they take in its tail.", "The rest of the states lies in shells that aren't named, such as most elements' outer s, or in no orbital, as between the atoms. Most metals' empty p shells aren't projected on, so their neighbours' counts and shares take in part of that weight.", "These states are calculated without spin–orbit coupling, which would split Au 5d and Se 4p."], "values": {"filled_shells": {"Pd 4d": {"electrons_per_atom": 8.8, "centre_eV": -3.71, "lower_mark_eV": -5.6, "upper_mark_eV": -1.8}, "Au 5d": {"electrons_per_atom": 9.5, "centre_eV": -4.29, "lower_mark_eV": -5.9, "upper_mark_eV": -2.1}, "Se 4p": {"electrons_per_atom": 4.3, "centre_eV": -3.83, "lower_mark_eV": -6.1, "upper_mark_eV": -1.0}}, "states_at_the_fermi_level_per_eV_per_atom": 0.5, "mean_states_per_eV_per_atom_in_ranges_from_the_fermi_level": {"−1.5 to 0 eV": 0.46, "−0.3 to 0 eV": 0.43, "0 to 0.3 eV": 0.46, "0 to 1.5 eV": 0.69}, "shares_at_the_fermi_level_percent": {"Se 4p": 55, "Pd 4d": 31, "Au 5d": 3, "the rest": 10}, "states_at_the_fermi_level_per_eV_per_atom_of_its_element": {"Pd 4d": 0.43, "Au 5d": 0.24, "Se 4p": 0.48}}, "structure": {"cell": {"a": 10.627}, "sites": [["Pd", "4a", 0, 0, 0], ["Pd", "16e", 0.626, 0.626, 0.626], ["Au", "4c", 0.25, 0.25, 0.25], ["Se", "16e", 0.3882, 0.3882, 0.3882], ["Se", "16e", 0.8646, 0.8646, 0.8646]], "relaxed_in": "r²SCAN", "starting_structure": "a calculated one from the Alexandria database"}, "ground_state": {"method": "r²SCAN", "program": "our DFT code", "energy_above_hull_meV_per_atom": 44, "magnetic_order": "none"}, "notes_on_the_results": {"notes": ["Within 1.5 eV of the Fermi level the density of states, per eV and atom and averaged over about 0.1 eV, is highest (0.83) at +1.05 eV. Within 1.5 eV of the Fermi level it is lowest (0.33) at −0.35 eV."]}, "run_times": {"this_property": ["Our DFT code, r²SCAN single point with density of states (14 atoms, 6×6×6 k-mesh, 11×11×11 k-mesh for the density of states): 52 s on 16 vCPUs (Intel Xeon)."]}}